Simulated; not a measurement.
{"formula": "Cs2CuBr7", "space_group": "I4/mmm", "property": "Bader charges", "method": {"name": "r²SCAN+rVV10, with Bader's analysis of the density", "program": "our DFT code", "known_error": "In our tests on over 100 crystals, our DFT code's and VASP's mean charges of an element differed by 0.01 e in the median, and by about 0.3 e at most, in perchlorates, where our DFT code's match a calculation with all the electrons."}, "notes": ["Sites are numbered by element in the order of the structure's list, and are given only where an element's atoms differ by 0.05 e or more.", "A Bader charge is not an oxidation state: in a salt it's usually smaller, and in an alloy it also counts how the atoms share the space.", "Our own script averages the atoms' charges, and gives any maximum of the density on a bond between two like atoms of a non-metal or metalloid to those atoms.", "The remaining notes are on the crystal's structure and ground state.", "r²SCAN+rVV10 puts Cu's and Ag's filled d levels too high, so such a compound's gap is typically 1 to 2 eV too narrow, and can close."], "structure": {"cell": {"a": 7.82, "c": 11.05}, "sites": [["Cs", "4d", 0, 0.5, 0.25], ["Cu", "2a", 0, 0, 0], ["Br", "2b", 0, 0, 0.5], ["Br", "4e", 0, 0, 0.2697], ["Br", "8h", 0.2118, 0.2118, 0]], "relaxed_in": "r²SCAN+rVV10", "starting_structure": "a calculated one from the Alexandria database"}, "values": {"mean_charges_e": {"Cs": 0.87, "Cu": 0.77, "Br": -0.36}, "charges_of_unlike_sites_e": {"Br1": 0.09, "Br2": -0.4, "Br3": -0.45}, "mean_basin_volumes_Å3": {"Cs": 40.4, "Cu": 11.5, "Br": 35.1}}, "ground_state": {"method": "r²SCAN+rVV10", "program": "our DFT code", "energy_above_hull_meV_per_atom": 11, "magnetic_order": "none"}, "run_times": {"this_property": ["Our DFT code, r²SCAN+rVV10 single point with Bader charges (10 atoms, 5×5×5 k-mesh): 30 s on 4 vCPUs (Intel Xeon)."]}}